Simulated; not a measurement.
{"film": "amorphous SiO₂ of ordinary density, built by bond switching", "guest": "Sr", "charge": "+2", "method": "Plane-wave PAW DFT in our DFT code, at Γ, in fixed periodic cells with one added atom of the guest. Many starts were proposed by a learned potential, and r²SCAN found every structure here, with a cutoff of 330 eV, coarse grids and a held total spin. Energies are single points at those structures, with a free spin and the program's search for lower electronic states, in r²SCAN, r²SCAN+rVV10 and PBEsol at 570 eV, and in HSE06 and DD-PBE0 at 510 eV. (The cutoffs are smooth, and the program's warnings quote their upper ends, 10% higher.) Another method may prefer another site, spin or path than r²SCAN's. DD-PBE0 is PBE0 with 1/ε∞ of exact exchange, here 0.47. A full shell with a wide gap was tested for a magnetic state only in r²SCAN. There is no spin–orbit coupling, and no thermal or zero-point term. A cell's highest filled and lowest empty Kohn–Sham levels are given where they lie at the guest, shifted for its images, which can put them outside the gap.", "cells": "The film is modelled by 5 periodic cells, with no surface, which were chosen from 12 for a low energy and a wide gap. Each was built from chosen groups, with no dangling bond, by Wooten, Winer and Weaire's bond switching on our own rough springs, at a chosen 2.2 g/cm³, so its chemistry is assumed, and a deposited film has more defects. The learned potential PET-MAD-S 1.6 then relaxed each, with or without a brief anneal, and kept whichever of 50 or more local disturbances lowered it, and r²SCAN+rVV10 relaxed it to zero stress. This record uses 2 of them.", "check_against_measurements": "This film and charge haven't been checked. In the method's main check, which it missed, singly charged ions' barriers in SiO₂ and As₂Se₃ were about a quarter too low. Six looser comparisons were from 56% too low to 31% too high, and four disputed or doubtful measurements were missed by factors of 2 to 9.", "known_errors": "Cells' barriers scatter by a median 21% of their mean. A missed chain leaves a barrier too high, and a missed site too low. Searched twice as hard from another seed, 11 barriers under 2.8 eV moved by a mean of 7% (37% at worst). Higher ones are usually too high: 11 moved by a mean of 12% (39% at worst), mostly downwards. The RPA, at r²SCAN's structures, differed from 113 full shells' barriers by a mean of 4%, and VASP's r²SCAN from 14 barriers by 1%. In cells four times as large, 9 barriers at charge +1 moved by a mean of 1.4%, and 3 other saddles weren't found again. Real films have rarer and deeper traps, and other defects, than a few small cells do.", "film_alone": {"atoms_in_a_cell": {"Si": 36, "O": 72}, "density_g_per_cm3": 2.27, "r²SCAN_permittivity_at_Γ_as_a_median_of_three_cells": {"static": 3.81, "optical": 2.13}, "gap_at_Γ_eV": {"r²SCAN": 6.45, "r²SCAN+rVV10": 6.32, "PBEsol": 5.72, "HSE06": 7.55, "DD-PBE0": 10.63}}, "definitions": "A cell's barrier is the highest top on the lowest chain of hops found that takes the guest from its lowest site to a site at least 10 Å away, and counts from the lowest site. The search, in r²SCAN, pulled the guest from the low sites in many directions, ran elastic bands between some of them, converged the saddles that mattered, and relaxed to both sides of each. The other methods were run only at the first site and r²SCAN's one or two highest tops, so they can miss their own highest. It's that atom's own barrier, with no field and no other defect. The charge is the whole cell's, and the barrier has no correction for its images. The film's strain energy is that of its atoms as they stand, with the guest taken away, over the untouched film. Its lasting change compares the last site with the first, each emptied and relaxed. Two of the film's atoms count as bonded up to 0.33 Å over their covalent radii's sum, unless both are Si, Ge, B or P and they share two or more N, O or C neighbours. A bond is listed as broken or made only if their distance also changes by over 0.5 Å, and a metal's contacts with metals, Si or Ge aren't listed.", "this_charge's_mean_energy_over_the_stablest_at_mid-gap_eV": {"r²SCAN": 0.0, "HSE06": 0.0}, "mean_barrier_eV": {"r²SCAN": 0.94, "r²SCAN+rVV10": 0.97, "PBEsol": 0.86, "HSE06": 0.88, "DD-PBE0": 0.9}, "methods_spread_percent_of_r²SCAN's": 12, "methods_agree_on_the_cells'_order": true, "rates": {"about": "log₁₀ of the rate a second of such a move, from each method's mean barrier, with an assumed prefactor of 10¹³ a second, no field, and the film and the charge unchanged. An error of 0.2 eV is 1.5 powers of ten at 400 °C.", "100 °C": {"r²SCAN": 0.3, "r²SCAN+rVV10": -0.1, "PBEsol": 1.4, "HSE06": 1.1, "DD-PBE0": 0.8, "r²SCAN's_slowest_and_fastest_cells": [-0.8, 1.5]}, "400 °C": {"r²SCAN": 6.0, "r²SCAN+rVV10": 5.7, "PBEsol": 6.6, "HSE06": 6.4, "DD-PBE0": 6.3, "r²SCAN's_slowest_and_fastest_cells": [5.3, 6.6]}}, "by_cell": {"cell 1": {"search": "218 pulls and 3 bands met 31 sites and 11 converged saddles, in 4,632 force calls, until nothing was left to try.", "barrier_eV": {"r²SCAN": 0.85, "r²SCAN+rVV10": 0.88, "PBEsol": 0.83, "HSE06": 0.83, "DD-PBE0": 0.88}, "r²SCAN": {"lowest_site": {"film's_bonds_changed": "none", "neighbours_Å": "O 2.51, O 2.76, O 2.78, O 2.80, O 2.86, O 2.92, O 2.94", "guest's_Bader_charge_e": 1.78, "cell's_moment_μB": 0, "film's_strain_energy_eV": 1.16, "atoms_within_3.6_Å_of_the_guest_xyz": "O 1.86 0.33 -1.65; O -1.51 2.12 0.92; O 0.74 -2.54 -0.86; O 1.90 -1.67 1.20; O -0.29 2.58 -1.19; O 2.39 1.62 0.45; O -1.68 -2.00 -1.36; Si 2.72 1.65 -1.15; Si -1.66 3.03 -0.42; Si 2.03 -2.89 0.10"}, "highest_top": {"distance_from_the_lowest_site_Å": 5.5, "film's_bonds_changed_since_then": "none", "neighbours_Å": "O 2.47, O 2.64, O 3.05, O 3.19", "guest's_Bader_charge_e": 1.8, "cell's_moment_μB": 0, "film's_strain_energy_eV": 1.09, "atoms_within_3.6_Å_of_the_guest_xyz": "O 0.22 -0.75 -2.35; O -2.29 0.99 -0.87; O 1.97 -2.06 -1.10; O 2.42 2.07 0.13; O -0.26 -3.21 -0.34; O 1.33 1.53 2.54; Si 1.71 -1.48 -2.59; O 0.31 3.34 0.98; Si 1.72 2.73 1.47"}, "hops": [{"top_eV": 0.2, "neighbours_at_the_top_Å": "O 2.50, O 2.52, O 2.52, O 2.68, O 3.08, O 3.10", "next_site_eV": 0.08, "neighbours_there_Å": "O 2.47, O 2.55, O 2.57, O 2.59, O 2.76, O 3.03", "guest_moves_Å": 2.2, "film's_largest_move_Å": 0.3}, {"top_eV": 0.66, "neighbours_at_the_top_Å": "O 2.59, O 2.60, O 2.60, O 2.71, O 3.10", "next_site_eV": 0.37, "neighbours_there_Å": "O 2.49, O 2.58, O 2.65, O 2.88, O 2.97, O 3.00, O 3.02, O 3.09", "guest_moves_Å": 5.2, "film's_largest_move_Å": 0.4, "lesser_sites_passed": 1}, {"top_eV": 0.69, "neighbours_at_the_top_Å": "O 2.59, O 2.61, O 3.01, O 3.09", "next_site_eV": 0.48, "neighbours_there_Å": "O 2.60, O 2.61, O 2.72, O 2.76, O 2.83", "guest_moves_Å": 4.8, "film's_largest_move_Å": 0.3, "lesser_sites_passed": 2}, {"top_eV": 0.85, "neighbours_at_the_top_Å": "O 2.47, O 2.64, O 3.05, O 3.19", "next_site_eV": 0.62, "neighbours_there_Å": "O 2.52, O 2.59, O 2.60, O 2.64", "guest_moves_Å": 3.3, "film's_largest_move_Å": 0.4}, {"top_eV": 0.82, "neighbours_at_the_top_Å": "O 2.47, O 2.67, O 2.67, O 3.19", "next_site_eV": 0.21, "neighbours_there_Å": "O 2.64, O 2.64, O 2.77, O 2.79, O 2.84, O 2.88, O 2.93", "guest_moves_Å": 4.8, "film's_largest_move_Å": 0.3, "lesser_sites_passed": 1}, {"top_eV": 0.64, "neighbours_at_the_top_Å": "O 2.60, O 2.62, O 2.67, O 3.06, O 3.15", "next_site_eV": 0.43, "neighbours_there_Å": "O 2.57, O 2.65, O 2.68, O 2.89, O 2.93, O 2.99, O 3.16", "guest_moves_Å": 4.4, "film's_largest_move_Å": 0.3, "lesser_sites_passed": 2}], "film's_bonds_changed_at_the_end": "none", "lasting_change_in_the_film_eV": 0.0}}, "cell 2": {"search": "155 pulls and 8 bands met 25 sites and 7 converged saddles, in 3,002 force calls, until nothing was left to try.", "barrier_eV": {"r²SCAN": 1.02, "r²SCAN+rVV10": 1.06, "PBEsol": 0.88, "HSE06": 0.94, "DD-PBE0": 0.92}, "r²SCAN": {"lowest_site": {"film's_bonds_changed": "none", "neighbours_Å": "O 2.51, O 2.59, O 2.62, O 2.71, O 2.72, O 2.80", "guest's_Bader_charge_e": 1.74, "cell's_moment_μB": 0, "film's_strain_energy_eV": 1.18, "atoms_within_3.6_Å_of_the_guest_xyz": "O -0.46 2.20 1.13; O 1.63 -0.96 -1.77; O -2.42 0.37 -0.91; O 0.66 -2.08 1.61; O -1.66 0.17 2.15; O 2.02 1.44 -1.30; Si -1.38 1.77 2.43; O -1.37 2.67 -1.67; O 1.18 -0.10 3.23; O 2.93 1.43 1.14; Si 2.55 0.29 -2.35; Si 1.80 -1.46 2.61; O -1.00 -3.37 0.23; O 2.97 -1.10 1.57; Si 2.65 2.40 -0.11; Si 0.54 -3.47 0.73"}, "highest_top": {"distance_from_the_lowest_site_Å": 7.8, "film's_bonds_changed_since_then": "none", "neighbours_Å": "O 2.42, O 2.44, O 2.44, O 2.58, O 2.61, O 2.73", "guest's_Bader_charge_e": 1.71, "cell's_moment_μB": 0, "film's_strain_energy_eV": 1.57, "atoms_within_3.6_Å_of_the_guest_xyz": "O -1.23 -1.81 -1.04; O 0.62 -2.28 0.61; O 0.34 2.34 -0.61; O -0.76 0.84 -2.33; O 0.47 1.67 1.94; O 0.58 -0.67 2.58; Si 0.17 2.92 0.95; Si -0.43 -3.07 -0.35; Si 1.42 -1.94 1.99; Si -0.60 2.43 -1.98; O 2.82 -1.38 1.40; Si 0.61 0.79 3.33"}, "hops": [{"top_eV": 0.5, "neighbours_at_the_top_Å": "O 2.50, O 2.54, O 2.57, O 2.58, O 2.80, O 3.18, O 3.20", "next_site_eV": 0.34, "neighbours_there_Å": "O 2.67, O 2.67, O 2.78, O 2.84, O 2.86, O 2.94, O 3.07, O 3.12, O 3.21", "guest_moves_Å": 3.7, "film's_largest_move_Å": 0.3}, {"top_eV": 0.74, "neighbours_at_the_top_Å": "O 2.57, O 2.58, O 2.66, O 2.69, O 3.13, O 3.15", "next_site_eV": 0.6, "neighbours_there_Å": "O 2.47, O 2.71, O 2.85, O 2.89, O 2.90, O 3.09, O 3.09, O 3.15", "guest_moves_Å": 4.2, "film's_largest_move_Å": 0.3, "lesser_sites_passed": 1}, {"top_eV": 1.02, "neighbours_at_the_top_Å": "O 2.42, O 2.44, O 2.44, O 2.58, O 2.61, O 2.73", "next_site_eV": 0.32, "neighbours_there_Å": "O 2.60, O 2.66, O 2.75, O 2.78, O 2.79, O 2.89, O 3.18", "guest_moves_Å": 3.4, "film's_largest_move_Å": 0.3}, {"top_eV": 0.89, "neighbours_at_the_top_Å": "O 2.44, O 2.54, O 2.90, O 2.96", "next_site_eV": 0.64, "neighbours_there_Å": "O 2.51, O 2.63, O 2.83, O 2.92, O 2.93, O 2.94, O 3.07", "guest_moves_Å": 3.5, "film's_largest_move_Å": 0.3}, {"top_eV": 0.88, "neighbours_at_the_top_Å": "O 2.57, O 2.70, O 2.70, O 2.71, O 3.21", "next_site_eV": 0.0, "neighbours_there_Å": "O 2.59, O 2.60, O 2.65, O 2.65, O 2.74, O 2.89", "guest_moves_Å": 5.0, "film's_largest_move_Å": 0.3}], "film's_bonds_changed_at_the_end": "none", "lasting_change_in_the_film_eV": 0.0}}}, "run_times": ["further relaxations at one charge, in r²SCAN at the searches' cutoff, in our DFT code, 2 runs (109 atoms): 50 to 68 s each on one H100.", "a stretch of the search for hops, in r²SCAN at the searches' cutoff, in our DFT code, 2 runs (109 atoms): 332 to 450 s each on one H100.", "single points in r²SCAN, with the search for lower states, in our DFT code, 6 runs (108 to 109 atoms): 133 to 772 s each on 8 vCPUs (AMD EPYC 9755).", "single points in r²SCAN, then r²SCAN+rVV10, then PBEsol, with the search for lower states, in our DFT code, 6 runs (109 atoms): 61 to 113 s each on 8 vCPUs (AMD EPYC 9755).", "single points in HSE06, then DD-PBE0, with the search for lower states, in our DFT code, 6 runs (109 atoms): 14 to 30 s each on one H100.", "relaxations of the film with the guest taken out, in r²SCAN at the searches' cutoff, in our DFT code, 2 runs (108 atoms): 141 to 167 s each on 4 vCPUs (AMD EPYC 9755).", "bands that could complete a lower chain, in r²SCAN at the searches' cutoff, in our DFT code (109 atoms): 28 s on one H100."]}